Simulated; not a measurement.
{"material": "amorphous SiO₂/largely crystalline HfO₂ with an oxide layer of 50% Al and 50% Na", "family": "dipole layers between amorphous silica and largely crystalline hafnia", "design": {"dopant": "Na", "codopant": "Al", "share": 50}, "added_cations_1e14_per_cm2": {"Al": 3.63, "Na": 3.63}, "method": "Learned potentials made this structure. NEP89 quenched the two films, and PET-MAD relaxed them, and then, with every mass set to 25 u, melted the middle of the stack at 5000 K, held it at 3200 K for 4.5 ps, cooled it to 1400 K in 9 ps and then to 100 K, and relaxed it. r²SCAN at 500 eV (PAW, Γ point, dipole correction) then relaxed it for up to 12 steps, towards 0.12 eV/Å. Atoms tagged 0 stayed where the potentials put them, and those tagged 2 moved as one body. The undoped stacks' and crystalline oxides' values were calculated beforehand in the DFT code, with the same PAW files. A threshold shift is the vacuum step of a blank, which is the same stack with a layer of HfO₂, less this stack's.", "check_against_measurements": "This method missed its check: for six elements, differences between mean shifts were 0.32 V off, where 0.25 was allowed and predicting no change gives 0.44. That supports a large change's direction, and not its size. The other quantities are unchecked. Measured with Al alone, in other stacks: +40 mV for each 10¹⁴/cm² (Suarez-Segovia et al., IEEE Electron Device Letters), and +0.12 V for 0.56 nm of its oxide (Zheng et al., IEEE Transactions on Electron Devices, 2022). No measured shift was compared for Na.", "limits": "There is no silicon channel, gate metal or fixed charge, and the layer was put at the interface by hand. The potentials have no explicit long-range electrostatics. PET-MAD's energies favour large dipoles more than r²SCAN's do, so it probably exaggerates differences between layers. The slab's free faces can set its gap. The melt's height is fixed by an assumed volume for each oxide, which the added thickness mostly repeats.", "note": "This is one small glass. Its step scatters from glass to glass by 0.6 to 1.2 V, depending on the layer, so only the mean of many is a prediction. A state's shares are as the DFT code divides it among the atoms, and another division would give other shares.", "zero_of_the_shifts": "The blank only adds HfO₂ to HfO₂, which should shift nothing, yet its vacuum step lies 0.26 ± 0.05 V from that of the stack with no layer, for an unknown cause. So the zero of these shifts is unsure by about that much, and those from the blank were mostly more negative than the measured ones.", "threshold_shift_of_all_cells_V": {"mean": -0.811, "standard_error": 0.077, "cells": 125, "mean_from_the_stack_with_no_layer": -0.545}, "r2SCAN": {"vacuum_step_hafnia_less_silica_eV": 0.366, "slab_gap_eV": 3.572, "highest_filled_state_shares": {"O": 0.96, "Si": 0.0, "Hf": 0.04, "Na": 0.0, "Al": 0.0}, "lowest_empty_state_shares": {"O": 0.59, "Si": 0.33, "Hf": 0.04, "Na": 0.03, "Al": 0.01}, "threshold_shift_V": -1.282, "largest_force_left_eV_per_angstrom": 0.118, "dopants": {"Al": {"effective_coordination_number": 4.18, "oxygen_bond_angstrom": 1.8, "share_of_its_oxygens_on_Si": 0.38, "share_of_its_oxygens_on_Hf": 0.54}, "Na": {"effective_coordination_number": 5.04, "oxygen_bond_angstrom": 2.415, "share_of_its_oxygens_on_Si": 0.5, "share_of_its_oxygens_on_Hf": 0.5}}, "Si_O_Si_bridges": 43, "oxygens_on_one_Si": 10, "O_O_bonds": 0}, "structure_from_the_learned_potentials": {"cell_angstrom": [10.5, 10.5, 29.0], "elements": "O O O O O O O O O O Si O O Si O Si O Si Si Si O O Si O Si Si O O O O O O O O O Si Si Si Si O O O O Si Si Si Si O O O O O O Si O Si Si Si O Si Si O O O Si O O O O O O O O O Hf O O Hf O O O O Hf Hf O Hf Hf O O O O O O O Hf Hf Hf O O O Hf O O O O Hf O O O O O Hf Hf O O O O Hf O O O Hf Hf O O Hf Hf O O O Hf O Hf O O Hf Hf O Hf O Hf O O O Na Al O O O Al Al O O O Na O Na Na O Al", "tags": "1111110101100110011011001100011111101000000011001010110101000101010000002122121222221111211211111221122111122212122222112121221122222111112122111111111111111111", "positions_angstrom": [[1.533, 6.803, 12.566], [0.827, 9.104, 11.716], [9.493, 0.131, 10.941], [1.599, 0.256, 9.834], [9.296, 3.208, 9.921], [0.765, 2.569, 15.241], [4.453, 9.65, 7.03], [0.704, 4.509, 13.384], [8.537, 1.467, 6.582], [9.911, 5.482, 11.308], [1.7, 8.402, 12.926], [7.376, 3.233, 5.269], [0.946, 4.693, 7.271], [3.415, 2.199, 12.648], [5.9, 0.248, 10.935], [6.876, 3.673, 9.192], [5.668, 2.308, 6.794], [5.978, 0.47, 12.553], [1.772, 1.803, 10.305], [7.638, 4.477, 6.31], [7.478, 4.815, 10.192], [7.0, 2.111, 9.663], [7.037, 1.801, 6.054], [3.736, 7.984, 9.089], [2.238, 1.91, 15.114], [0.348, 9.776, 10.322], [4.227, 7.091, 6.683], [0.634, 2.072, 6.862], [2.06, 8.692, 7.164], [9.639, 6.696, 13.582], [3.289, 8.713, 12.644], [4.25, 5.729, 10.633], [7.244, 1.237, 13.19], [0.456, 2.024, 11.233], [9.851, 4.735, 15.583], [10.15, 5.696, 7.294], [0.204, 5.88, 12.681], [1.544, 3.213, 7.6], [5.978, 0.838, 9.441], [6.539, 0.26, 5.677], [0.088, 8.867, 8.996], [5.784, 6.479, 8.659], [7.687, 3.846, 7.808], [4.573, 2.698, 7.92], [4.841, 8.266, 12.541], [4.801, 7.018, 9.84], [0.469, 8.68, 7.414], [9.09, 5.178, 6.169], [5.415, 7.968, 11.027], [5.279, 3.87, 8.834], [5.798, 9.449, 13.144], [10.352, 9.984, 6.638], [3.144, 2.007, 11.072], [9.669, 1.648, 10.218], [9.738, 0.863, 8.769], [10.363, 3.662, 14.485], [5.798, 6.813, 7.052], [9.123, 4.838, 10.073], [4.536, 1.378, 8.876], [9.944, 0.983, 7.168], [3.575, 8.362, 7.5], [5.078, 6.849, 13.326], [6.461, 5.6, 6.223], [2.234, 1.509, 13.507], [6.073, 9.755, 6.893], [4.77, 1.434, 13.022], [9.519, 5.755, 8.788], [6.605, 8.215, 6.741], [3.15, 3.108, 7.259], [6.627, 10.364, 8.309], [1.504, 2.949, 9.188], [10.481, 7.232, 6.897], [4.585, 1.201, 21.914], [10.032, 7.813, 19.695], [1.083, 7.922, 23.304], [1.08, 9.176, 21.72], [6.418, 5.103, 20.154], [6.332, 5.338, 22.203], [4.475, 9.907, 18.069], [1.085, 6.451, 21.916], [6.331, 3.963, 23.674], [8.079, 9.178, 21.721], [9.832, 5.34, 22.203], [4.585, 2.671, 23.305], [1.457, 9.446, 17.719], [9.771, 1.339, 17.821], [6.058, 0.79, 18.356], [9.748, 5.161, 20.1], [8.082, 6.454, 21.913], [9.104, 2.98, 13.748], [4.259, 2.052, 18.072], [1.086, 3.925, 21.724], [6.317, 9.924, 20.003], [2.675, 7.76, 19.912], [0.924, 3.916, 19.436], [1.157, 8.949, 19.672], [2.774, 0.698, 18.025], [2.834, 1.523, 23.731], [2.832, 3.964, 23.682], [3.426, 2.966, 15.365], [7.988, 3.775, 19.637], [9.828, 1.524, 23.731], [2.835, 6.775, 23.731], [4.994, 7.051, 18.88], [7.806, 6.056, 15.611], [4.835, 5.084, 12.384], [1.3, 2.086, 18.31], [6.332, 9.215, 23.679], [8.083, 1.206, 21.905], [4.583, 6.453, 21.912], [2.752, 10.416, 20.003], [9.83, 0.088, 22.204], [5.089, 2.967, 16.396], [6.331, 6.772, 23.73], [9.833, 6.774, 23.729], [4.589, 9.177, 21.718], [4.58, 3.926, 21.722], [2.832, 0.089, 22.203], [2.771, 4.799, 19.974], [6.651, 2.41, 19.286], [1.082, 1.201, 21.92], [4.639, 5.174, 19.284], [4.584, 7.922, 23.303], [8.045, 0.169, 18.148], [2.833, 9.215, 23.672], [8.083, 2.672, 23.3], [4.375, 8.726, 19.674], [8.162, 4.932, 17.961], [8.083, 3.93, 21.718], [6.337, 1.521, 23.728], [8.082, 7.923, 23.304], [9.831, 3.966, 23.675], [6.335, 0.086, 22.203], [5.106, 4.638, 17.466], [8.768, 2.621, 16.802], [9.59, 6.406, 18.357], [8.289, 9.193, 19.554], [7.947, 7.726, 18.336], [1.083, 2.674, 23.308], [10.048, 0.058, 16.197], [2.834, 5.336, 22.208], [9.828, 9.216, 23.676], [9.974, 10.372, 19.945], [0.686, 5.207, 18.025], [6.357, 6.755, 17.123], [7.346, 2.978, 13.66], [1.185, 8.883, 14.377], [3.522, 3.784, 12.874], [9.664, 2.677, 19.464], [0.598, 9.156, 16.122], [8.153, 4.288, 16.281], [10.244, 7.544, 16.456], [6.062, 1.223, 16.422], [2.44, 0.626, 16.02], [7.377, 6.498, 13.442], [6.513, 4.158, 12.643], [10.42, 0.716, 13.279], [7.925, 0.536, 15.526], [6.781, 3.55, 15.265], [9.457, 6.486, 15.311]]}, "structure_after_r2SCAN": {"cell_angstrom": [10.5, 10.5, 29.0], "elements": "O O O O O O O O O O Si O O Si O Si O Si Si Si O O Si O Si Si O O O O O O O O O Si Si Si Si O O O O Si Si Si Si O O O O O O Si O Si Si Si O Si Si O O O Si O O O O O O O O O Hf O O Hf O O O O Hf Hf O Hf Hf O O O O O O O Hf Hf Hf O O O Hf O O O O Hf O O O O O Hf Hf O O O O Hf O O O Hf Hf O O Hf Hf O O O Hf O Hf O O Hf Hf O Hf O Hf O O O Na Al O O O Al Al O O O Na O Na Na O Al", "tags": "1111110101100110011011001100011111101000000011001010110101000101010000002122121222221111211211111221122111122212122222112121221122222111112122111111111111111111", "positions_angstrom": [[1.489, 6.607, 12.564], [0.775, 8.935, 11.689], [9.521, 0.113, 10.951], [1.595, 0.237, 9.899], [9.278, 3.168, 9.874], [0.498, 2.116, 14.899], [4.453, 9.65, 7.03], [0.632, 4.288, 13.358], [8.537, 1.467, 6.582], [9.944, 5.393, 11.27], [1.622, 8.208, 12.908], [7.376, 3.233, 5.269], [0.946, 4.693, 7.271], [3.361, 2.075, 12.668], [5.855, 0.16, 10.891], [6.876, 3.673, 9.192], [5.668, 2.308, 6.794], [5.91, 0.337, 12.512], [1.77, 1.804, 10.322], [7.638, 4.477, 6.31], [7.488, 4.802, 10.197], [6.976, 2.113, 9.681], [7.037, 1.801, 6.054], [3.736, 7.984, 9.089], [2.017, 1.526, 14.992], [0.353, 9.733, 10.35], [4.227, 7.091, 6.683], [0.634, 2.072, 6.862], [2.06, 8.692, 7.164], [9.549, 6.427, 13.589], [3.204, 8.543, 12.635], [4.161, 5.675, 10.594], [7.22, 1.034, 13.121], [0.451, 2.048, 11.232], [9.744, 4.353, 15.567], [10.15, 5.696, 7.294], [0.164, 5.684, 12.696], [1.544, 3.213, 7.6], [5.978, 0.838, 9.441], [6.539, 0.26, 5.677], [0.088, 8.867, 8.996], [5.784, 6.479, 8.659], [7.687, 3.846, 7.808], [4.573, 2.698, 7.92], [4.764, 8.125, 12.552], [4.761, 6.967, 9.837], [0.469, 8.68, 7.414], [9.09, 5.178, 6.169], [5.38, 7.872, 11.044], [5.279, 3.87, 8.834], [5.671, 9.348, 13.137], [10.352, 9.984, 6.638], [3.156, 2.017, 11.06], [9.691, 1.627, 10.228], [9.738, 0.863, 8.769], [10.192, 3.397, 14.344], [5.798, 6.813, 7.052], [9.129, 4.793, 10.051], [4.536, 1.378, 8.876], [9.944, 0.983, 7.168], [3.575, 8.362, 7.5], [5.003, 6.702, 13.316], [6.461, 5.6, 6.223], [2.24, 1.165, 13.388], [6.073, 9.755, 6.893], [4.784, 1.4, 12.99], [9.519, 5.755, 8.788], [6.605, 8.215, 6.741], [3.15, 3.108, 7.259], [6.627, 10.364, 8.309], [1.504, 2.949, 9.188], [10.481, 7.232, 6.897], [4.242, 0.644, 21.843], [9.718, 7.319, 19.648], [0.739, 7.365, 23.233], [0.737, 8.619, 21.65], [6.07, 4.578, 20.075], [5.988, 4.781, 22.132], [4.136, 9.44, 17.964], [0.742, 5.894, 21.845], [5.988, 3.406, 23.603], [7.735, 8.621, 21.65], [9.489, 4.782, 22.133], [4.241, 2.114, 23.234], [1.08, 9.11, 17.653], [9.463, 0.857, 17.717], [5.758, 0.279, 18.216], [9.4, 4.651, 20.026], [7.738, 5.897, 21.843], [8.86, 2.986, 13.544], [3.968, 1.584, 17.982], [0.742, 3.368, 21.653], [5.989, 9.434, 19.903], [2.339, 7.274, 19.718], [0.601, 3.412, 19.377], [0.823, 8.484, 19.596], [2.465, 0.258, 17.951], [2.491, 0.966, 23.66], [2.488, 3.407, 23.611], [3.149, 2.614, 15.343], [7.646, 3.293, 19.558], [9.484, 0.968, 23.66], [2.491, 6.218, 23.661], [4.745, 6.612, 18.842], [7.645, 5.6, 15.502], [4.627, 4.963, 12.373], [0.985, 1.63, 18.24], [5.988, 8.658, 23.608], [7.739, 0.649, 21.834], [4.239, 5.896, 21.841], [2.421, 9.928, 19.925], [9.486, -0.469, 22.134], [4.822, 2.551, 16.364], [5.988, 6.215, 23.66], [9.489, 6.217, 23.659], [4.245, 8.62, 21.648], [4.236, 3.369, 21.652], [2.488, -0.468, 22.133], [2.433, 4.297, 19.919], [6.366, 1.926, 19.074], [0.738, 0.644, 21.85], [4.292, 4.756, 19.242], [4.24, 7.365, 23.232], [7.754, -0.34, 18.031], [2.489, 8.658, 23.602], [7.739, 2.115, 23.229], [4.044, 8.264, 19.583], [7.865, 4.43, 17.864], [7.739, 3.373, 21.647], [5.994, 0.964, 23.657], [7.738, 7.366, 23.234], [9.487, 3.409, 23.604], [5.991, -0.471, 22.132], [4.769, 4.212, 17.432], [8.582, 2.151, 16.598], [9.291, 5.905, 18.332], [7.961, 8.689, 19.476], [7.66, 7.225, 18.248], [0.739, 2.117, 23.237], [9.737, -0.358, 15.999], [2.49, 4.779, 22.137], [9.484, 8.659, 23.605], [9.629, 9.868, 19.888], [0.392, 4.724, 17.986], [6.109, 6.194, 17.055], [7.117, 2.785, 13.578], [1.03, 8.611, 14.34], [3.359, 3.657, 12.969], [9.31, 2.183, 19.32], [0.311, 8.767, 16.046], [7.971, 3.835, 16.183], [10.032, 7.155, 16.424], [5.755, 0.778, 16.304], [2.144, 0.26, 15.929], [7.311, 6.072, 13.313], [6.279, 3.994, 12.564], [10.101, 0.309, 13.482], [7.62, 0.175, 15.41], [6.528, 3.165, 15.21], [9.288, 6.084, 15.287]]}, "run_times": ["melt and quench of 2 cells with the learned potential PET-MAD, 64 runs (160 atoms): 2,497 to 6,176 s each on 4 vCPUs (AMD EPYC, Intel Xeon).", "r²SCAN relaxation, 125 runs (160 atoms): 102 to 936 s each on 16 vCPUs (AMD EPYC, Intel Xeon).", "HSE06 single point, 4 runs (160 atoms): 386 to 855 s each on 16 vCPUs (AMD EPYC, Intel Xeon)."]}